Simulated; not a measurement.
{"formula": "Sr2ZnGe2OS6", "space_group": "P-42_1m", "property": "surface energy and band edges", "of": {"face": "(2 0 1)", "termination": "half a plane of S, with S at 1.33 Å, S at 1.83 Å, S at 1.97 Å, Ge at 2.11 Å, Sr2GeO at 2.66 Å, half a plane of S at 2.91 Å and Zn2S2 at 3.35 Å beneath it as cut"}, "method": {"name": "r²SCAN on a slab", "program": "dft"}, "notes": ["The cut isn't flat, but goes round some atoms.", "The cut breaks 9.5 Sr–S (3.06 to 3.12 Å), 2.7 Zn–S (2.32 Å) and 1.4 Sr–O (2.84 Å) bonds per nm², for the two new faces together.", "The slab is bare and stoichiometric. A learned potential (PET-OMat) chose its cut and starting positions, from which r²SCAN relaxed it, with its middle held.", "The remaining notes are on the crystal's structure and ground state.", "The gap in r²SCAN is typically 20 to 30% too narrow, by our tests."], "caution": "Some of these results are doubtful; see the notes after them.", "structure": {"cell": {"a": 9.443, "c": 6.205}, "sites": [["Sr", "4e", 0.1584, 0.6584, 0.4998], ["Zn", "2a", 0, 0, 0], ["Ge", "4e", 0.3735, 0.8735, 0.0768], ["O", "2c", 0, 0.5, 0.8047], ["S", "4e", 0.3658, 0.8658, 0.7306], ["S", "8f", 0.0625, 0.1759, 0.7568]], "relaxed_in": "r²SCAN", "starting_structure": "a measured one from the Crystallography Open Database", "slab": {"atoms": 72, "thickness_A": 11.3, "surface_cell": {"a": 9.44, "b": 15.59, "gamma": 90.0}}}, "values": {"surface_energy_J_per_m2": null, "ionisation_energy_eV": null, "electron_affinity_eV": null}, "ground_state": {"method": "r²SCAN", "program": "dft", "energy_above_hull_meV_per_atom": 0, "magnetic_order": "none"}, "notes_on_the_results": {"notes": ["More than 3.5 Å below the face, neighbouring atoms move 0.5 Å against each other as the slab relaxes, so it may no longer be a piece of this crystal. So its figures are unreliable, and none is given as a value."], "on_the_method": {"known_error": "None applies, since it gives no value."}}, "run_times": {"this_property": ["The learned potential PET-OMat, first guess at the structure, which DFT may not use (24 atoms): 13 s on 4 vCPUs (Intel Xeon).", "The learned potential PET-OMat, screening and relaxations of candidate slabs, 3 runs (at most 128 atoms): from 83 s (1 face) to 5.6 min (12 faces) on 16 vCPUs (Intel Xeon), summing to 9.6 min.", "r²SCAN relaxation in a fixed cell, 7 runs (cell with vacuum): from 49 s (48 atoms, 6 k-points, 8 steps) to 4.1 min (120 atoms, 4 k-points, 9 steps) on 16 vCPUs (AMD EPYC), summing to 12 min.", "r²SCAN single point, 8 runs (cell with vacuum): from 26 s (72 atoms, 2 k-points) to 2.4 min (120 atoms, 6 k-points) on 16 vCPUs (AMD EPYC), summing to 8.4 min.", "r²SCAN single point, 5 runs: from 32 s (24 atoms, 36 k-points) to 54 s (48 atoms, 4 k-points, cell with vacuum) on 4 vCPUs (AMD EPYC), summing to 3.5 min.", "r²SCAN single point with band energies, 3 runs (cell with vacuum): from 2.5 min (72 atoms, 12 k-points, bands at 14 k-points) to 6.9 min (120 atoms, 6 k-points, bands at 12 k-points) on 16 vCPUs (AMD EPYC), summing to 12 min.", "r²SCAN single point with band energies (24 atoms, 16 k-points, bands at 1 k-point): 19 s on 4 vCPUs (AMD EPYC).", "HSE06 single point with band energies (24 atoms, 16 k-points, bands at 2 k-points): 44 s on 16 vCPUs (AMD EPYC).", "HSE06 single point (72 atoms, 2 k-points, cell with vacuum): 42 min on 32 vCPUs (AMD EPYC).", "HSE06 single point, 2 runs (48 atoms, cell with vacuum): 6.8 min (2 k-points) and 24 min (4 k-points) on 16 vCPUs (AMD EPYC).", "Together these used 42 vCPU-hours.", "These runs were for 4 cuts of its faces together."]}}